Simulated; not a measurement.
{"formula": "Ba3Ga2Sn4", "space_group": "C2/m", "property": "band gap", "method": {"name": "HSE06, without phonons or spin–orbit coupling", "program": "dft", "known_error": "In our tests HSE06 closed several narrow gaps, of up to 0.3 eV, and an optical one of 0.75 eV. A zero can also be false where the real crystal has a lower symmetry."}, "values": {"band_gap_eV": 0.0, "band_gap_with_spin_orbit_eV": null}, "structure": {"cell": {"a": 13.416, "b": 4.627, "c": 9.648, "beta": 92.91}, "sites": [["Ba", "2a", 0, 0, 0], ["Ba", "4i", 0.339, 0, 0.3378], ["Ga", "4i", 0.4233, 0, 0.7551], ["Sn", "4i", 0.0775, 0, 0.3982], ["Sn", "4i", 0.2584, 0, 0.9109]], "relaxed_in": "r²SCAN", "starting_structure": "a calculated one from the Alexandria database"}, "ground_state": {"method": "r²SCAN", "program": "dft", "energy_above_hull_meV_per_atom": 14, "band_gap_eV": 0.0, "band_gap_with_spin_orbit_eV": 0.0, "magnetic_order": "none"}, "notes_on_the_results": {"notes": ["HSE06 with spin–orbit coupling wasn't run, since so plain a metal would have no gap with it either."]}, "run_times": {"this_property": ["HSE06 single point with band energies (9 atoms, 48 k-points, bands at 6 k-points): 30 s on 16 vCPUs (AMD EPYC)."]}}